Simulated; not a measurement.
{"material": "amorphous SiO₂/largely crystalline HfO₂ with an oxide layer of 75% B and 25% Lu", "family": "dipole layers between amorphous silica and largely crystalline hafnia", "design": {"dopant": "Lu", "codopant": "B", "share": 75}, "added_cations_1e14_per_cm2": {"B": 5.44, "Lu": 1.81}, "method": "Learned potentials made this structure. NEP89 quenched the two films, and PET-MAD relaxed them, and then, with every mass set to 25 u, melted the middle of the stack at 5000 K, held it at 3200 K for 4.5 ps, cooled it to 1400 K in 9 ps and then to 100 K, and relaxed it. r²SCAN at 500 eV (PAW, Γ point, dipole correction) then relaxed it for up to 12 steps, towards 0.12 eV/Å. Atoms tagged 0 stayed where the potentials put them, and those tagged 2 moved as one body. The undoped stacks' and crystalline oxides' values were calculated beforehand in the DFT code, with the same PAW files. A threshold shift is the vacuum step of a blank, which is the same stack with a layer of HfO₂, less this stack's.", "check_against_measurements": "This method missed its check: for six elements, differences between mean shifts were 0.32 V off, where 0.25 was allowed and predicting no change gives 0.44. That supports a large change's direction, and not its size. The other quantities are unchecked. No measured shift was compared for B. No measured shift was compared for Lu.", "limits": "There is no silicon channel, gate metal or fixed charge, and the layer was put at the interface by hand. The potentials have no explicit long-range electrostatics. PET-MAD's energies favour large dipoles more than r²SCAN's do, so it probably exaggerates differences between layers. The slab's free faces can set its gap. The melt's height is fixed by an assumed volume for each oxide, which the added thickness mostly repeats.", "note": "This is one small glass. Its step scatters from glass to glass by 0.6 to 1.2 V, depending on the layer, so only the mean of many is a prediction. A state's shares are as the DFT code divides it among the atoms, and another division would give other shares.", "zero_of_the_shifts": "The blank only adds HfO₂ to HfO₂, which should shift nothing, yet its vacuum step lies 0.26 ± 0.05 V from that of the stack with no layer, for an unknown cause. So the zero of these shifts is unsure by about that much, and those from the blank were mostly more negative than the measured ones. This layer's mean shift is negative from the blank and positive from the stack with no layer, so the calculation doesn't show which way it moves a threshold.", "threshold_shift_of_all_cells_V": {"mean": -0.133, "standard_error": 0.079, "cells": 128, "mean_from_the_stack_with_no_layer": 0.132}, "r2SCAN": {"vacuum_step_hafnia_less_silica_eV": -1.465, "slab_gap_eV": 4.298, "highest_filled_state_shares": {"Si": 0.0, "O": 0.95, "Hf": 0.05, "Lu": 0.0, "B": 0.0}, "lowest_empty_state_shares": {"Si": 0.0, "O": 0.41, "Hf": 0.57, "Lu": 0.02, "B": 0.0}, "threshold_shift_V": -0.151, "largest_force_left_eV_per_angstrom": 0.041, "dopants": {"B": {"effective_coordination_number": 2.96, "oxygen_bond_angstrom": 1.373, "share_of_its_oxygens_on_Si": 0.44, "share_of_its_oxygens_on_Hf": 0.5}, "Lu": {"effective_coordination_number": 4.91, "oxygen_bond_angstrom": 2.196, "share_of_its_oxygens_on_Si": 0.09, "share_of_its_oxygens_on_Hf": 0.82}}, "Si_O_Si_bridges": 43, "oxygens_on_one_Si": 10, "O_O_bonds": 0}, "structure_from_the_learned_potentials": {"cell_angstrom": [10.5, 10.5, 29.0], "elements": "Si O Si O O O O O O Si O O O O Si Si O Si O Si O O O O Si O Si Si O O Si O O Si Si Si O O O Si O Si O O O Si Si Si Si O O O O O O O O O O O Si Si O O Si O O Si O O O O Hf O O O O O O O O O O O Hf Hf Hf O Hf O O O O O Hf Hf O O Hf O Hf O O O Hf O O O O Hf Hf O O Hf O O O O Hf Hf O O Hf Hf O O Hf O O Hf O O O Hf Hf O O O Hf O Hf O Hf O Lu B B O O O O Lu O O O B O O B O B O O B", "tags": "11101010110010101110000110000110000010011010110111100110111000100001110011112122211211121222111221212222121122212221211121121112211112211221222211111111111111111111", "positions_angstrom": [[6.378, 9.688, 11.066], [10.32, 1.071, 10.38], [2.673, 7.153, 13.343], [9.895, 1.526, 6.311], [6.105, 3.072, 12.196], [2.95, 8.216, 5.588], [2.649, 8.524, 14.165], [3.954, 6.67, 9.013], [7.328, 2.911, 14.528], [8.488, 1.86, 14.168], [7.539, 0.433, 5.542], [5.524, 9.154, 5.513], [1.672, 7.307, 12.053], [8.316, 4.594, 7.954], [8.403, 9.568, 13.275], [4.426, 3.384, 8.836], [3.568, 1.842, 12.41], [7.245, 4.354, 9.142], [2.037, 2.319, 10.613], [0.412, 2.685, 6.853], [1.203, 8.597, 7.5], [1.874, 0.763, 8.478], [1.94, 2.366, 6.437], [6.953, 5.335, 10.465], [7.246, 4.521, 14.22], [10.326, 4.081, 6.288], [7.068, 9.426, 5.984], [8.041, 10.284, 8.583], [0.317, 2.795, 8.482], [5.369, 8.694, 10.266], [10.265, 0.963, 11.995], [9.375, 7.399, 7.534], [2.1, 6.208, 7.083], [9.219, 7.242, 5.916], [4.06, 9.236, 6.243], [2.875, 1.327, 7.288], [9.293, 2.05, 12.746], [3.12, 4.274, 8.508], [8.546, 5.795, 5.591], [7.236, 4.052, 11.497], [7.156, 9.038, 12.361], [1.636, 7.568, 6.31], [5.76, 5.123, 13.932], [5.764, 4.244, 8.483], [7.787, 3.173, 10.195], [4.988, 2.041, 11.626], [8.265, 1.59, 6.419], [4.138, 8.259, 9.281], [1.528, 7.578, 10.472], [4.595, 2.806, 10.289], [7.604, 10.11, 10.095], [0.289, 7.352, 5.384], [3.415, 0.221, 6.244], [7.946, 5.198, 15.506], [2.736, 8.612, 10.045], [9.588, 9.929, 8.247], [7.217, 6.939, 17.773], [5.601, 0.547, 11.484], [6.02, 4.379, 17.786], [7.849, 1.303, 7.998], [10.303, 8.498, 8.297], [2.657, 5.803, 8.557], [1.582, 6.124, 9.714], [7.112, 9.356, 7.616], [8.732, 4.411, 6.41], [4.313, 8.902, 7.794], [8.168, 8.371, 5.382], [1.004, 1.729, 9.488], [9.662, 10.012, 12.356], [0.13, 8.189, 9.876], [4.19, 2.051, 7.934], [7.878, 3.098, 5.917], [4.053, 9.711, 18.518], [4.707, 7.007, 17.596], [2.331, 8.667, 17.842], [6.103, 9.12, 18.625], [0.706, 4.231, 23.617], [4.043, 8.297, 19.873], [4.208, 4.231, 23.617], [0.707, 9.48, 23.618], [9.459, 1.822, 21.608], [4.054, 0.653, 19.88], [2.318, 3.55, 14.307], [7.707, 9.479, 23.617], [2.844, 2.617, 16.018], [4.176, 5.04, 17.779], [7.697, 10.378, 18.15], [4.209, 9.479, 23.617], [2.381, 7.146, 19.442], [5.958, 9.797, 21.798], [5.956, 1.824, 21.608], [9.459, 9.796, 21.797], [6.288, 0.812, 16.994], [4.531, 9.809, 16.426], [0.551, 4.58, 18.205], [2.457, 8.329, 23.188], [4.204, 7.039, 23.555], [0.835, 3.126, 19.567], [9.458, 3.08, 23.19], [2.176, 5.75, 17.965], [4.208, 5.664, 22.087], [7.71, 4.23, 23.618], [7.71, 7.038, 23.558], [4.209, 1.79, 23.564], [9.444, 7.112, 19.512], [2.457, 4.549, 21.799], [0.728, 8.289, 19.726], [8.034, 4.654, 12.778], [9.459, 4.544, 21.795], [5.958, 3.079, 23.191], [9.459, 8.329, 23.188], [7.847, 0.865, 19.889], [0.708, 7.038, 23.561], [4.209, 0.417, 22.092], [2.452, 7.075, 21.604], [4.247, 5.746, 19.823], [0.709, 1.789, 23.563], [0.718, 0.62, 19.932], [7.829, 5.065, 17.466], [0.463, 9.752, 18.375], [2.46, 1.827, 21.609], [9.582, 0.816, 17.921], [9.519, 2.032, 19.527], [2.458, 3.081, 23.192], [0.626, 5.808, 19.968], [9.048, 8.947, 18.852], [2.451, 1.858, 19.445], [5.959, 4.547, 21.799], [5.959, 7.072, 21.606], [5.86, 7.144, 19.408], [7.684, 6.098, 19.983], [9.738, 6.057, 17.794], [3.222, 3.159, 18.06], [7.709, 0.414, 22.09], [0.707, 5.666, 22.088], [1.359, 1.23, 15.454], [3.533, 4.665, 15.858], [7.708, 1.788, 23.56], [0.709, 0.417, 22.091], [5.773, 7.421, 14.486], [7.71, 5.664, 22.088], [9.461, 7.072, 21.606], [5.958, 8.33, 23.187], [2.459, 9.801, 21.8], [6.152, 8.116, 16.324], [0.334, 2.1, 15.805], [9.267, 9.01, 15.721], [4.165, 6.608, 12.932], [0.769, 3.159, 16.623], [7.839, 0.376, 14.091], [2.129, 5.949, 14.317], [2.189, 9.679, 15.725], [8.104, 9.246, 16.41], [9.092, 8.605, 14.4], [4.414, 1.51, 15.634], [2.309, 1.794, 11.866], [9.024, 3.657, 18.457], [2.334, 0.594, 17.843], [2.659, 4.781, 14.735], [0.031, 9.197, 16.301], [5.254, 6.415, 13.778], [1.303, 1.139, 12.538], [9.575, 1.995, 15.362], [5.156, 0.601, 16.303]]}, "structure_after_r2SCAN": {"cell_angstrom": [10.5, 10.5, 29.0], "elements": "Si O Si O O O O O O Si O O O O Si Si O Si O Si O O O O Si O Si Si O O Si O O Si Si Si O O O Si O Si O O O Si Si Si Si O O O O O O O O O O O Si Si O O Si O O Si O O O O Hf O O O O O O O O O O O Hf Hf Hf O Hf O O O O O Hf Hf O O Hf O Hf O O O Hf O O O O Hf Hf O O Hf O O O O Hf Hf O O Hf Hf O O Hf O O Hf O O O Hf Hf O O O Hf O Hf O Hf O Lu B B O O O O Lu O O O B O O B O B O O B", "tags": "11101010110010101110000110000110000010011010110111100110111000100001110011112122211211121222111221212222121122212221211121121112211112211221222211111111111111111111", "positions_angstrom": [[6.317, 9.71, 11.037], [10.276, 1.08, 10.416], [2.376, 7.159, 13.4], [9.895, 1.526, 6.311], [6.048, 3.099, 12.142], [2.95, 8.216, 5.588], [2.285, 8.486, 14.291], [3.954, 6.67, 9.013], [7.043, 2.912, 14.458], [8.243, 1.891, 14.138], [7.539, 0.433, 5.542], [5.524, 9.154, 5.513], [1.477, 7.353, 12.057], [8.316, 4.594, 7.954], [8.242, 9.599, 13.28], [4.426, 3.384, 8.836], [3.509, 1.868, 12.432], [7.246, 4.375, 9.144], [1.987, 2.305, 10.63], [0.412, 2.685, 6.853], [1.203, 8.597, 7.5], [1.874, 0.763, 8.478], [1.94, 2.366, 6.437], [6.924, 5.377, 10.445], [6.955, 4.524, 14.209], [10.326, 4.081, 6.288], [7.068, 9.426, 5.984], [8.041, 10.284, 8.583], [0.317, 2.795, 8.482], [5.311, 8.714, 10.255], [10.178, 1.001, 12.041], [9.375, 7.399, 7.534], [2.1, 6.208, 7.083], [9.219, 7.242, 5.916], [4.06, 9.236, 6.243], [2.875, 1.327, 7.288], [9.187, 2.085, 12.797], [3.12, 4.274, 8.508], [8.546, 5.795, 5.591], [7.178, 4.109, 11.495], [7.061, 9.022, 12.325], [1.636, 7.568, 6.31], [5.473, 5.106, 13.862], [5.764, 4.244, 8.483], [7.799, 3.228, 10.225], [4.922, 2.054, 11.624], [8.265, 1.59, 6.419], [4.096, 8.26, 9.274], [1.468, 7.567, 10.466], [4.522, 2.807, 10.288], [7.562, 10.125, 10.086], [0.289, 7.352, 5.384], [3.415, 0.221, 6.244], [7.528, 5.162, 15.577], [2.69, 8.586, 10.048], [9.588, 9.929, 8.247], [6.781, 6.969, 17.845], [5.544, 0.567, 11.468], [5.575, 4.469, 17.971], [7.849, 1.303, 7.998], [10.303, 8.498, 8.297], [2.657, 5.803, 8.557], [1.579, 6.118, 9.716], [7.112, 9.356, 7.616], [8.732, 4.411, 6.41], [4.313, 8.902, 7.794], [8.168, 8.371, 5.382], [0.972, 1.712, 9.496], [9.562, 10.057, 12.445], [0.081, 8.175, 9.868], [4.19, 2.051, 7.934], [7.878, 3.098, 5.917], [3.612, 9.732, 18.626], [4.26, 7.022, 17.664], [1.876, 8.687, 17.954], [5.654, 9.131, 18.739], [0.212, 4.27, 23.704], [3.571, 8.318, 19.961], [3.714, 4.271, 23.704], [0.214, 9.52, 23.704], [8.966, 1.861, 21.695], [3.568, 0.673, 19.982], [1.93, 3.516, 14.384], [7.214, 9.519, 23.704], [2.406, 2.624, 16.124], [3.713, 5.064, 17.855], [7.248, 10.395, 18.232], [3.715, 9.519, 23.704], [1.911, 7.173, 19.525], [5.465, 9.836, 21.884], [5.462, 1.863, 21.695], [8.965, 9.836, 21.884], [5.803, 0.776, 17.068], [4.056, 9.775, 16.506], [0.084, 4.608, 18.297], [1.963, 8.369, 23.275], [3.711, 7.079, 23.642], [0.366, 3.15, 19.642], [8.965, 3.12, 23.277], [1.712, 5.768, 18.049], [3.714, 5.704, 22.174], [7.216, 4.27, 23.705], [7.216, 7.078, 23.645], [3.716, 1.829, 23.651], [8.96, 7.138, 19.593], [1.964, 4.588, 21.886], [0.245, 8.306, 19.813], [7.854, 4.732, 12.84], [8.965, 4.584, 21.882], [5.464, 3.119, 23.278], [8.965, 8.368, 23.275], [7.368, 0.9, 19.957], [0.214, 7.078, 23.648], [3.716, 0.457, 22.179], [1.958, 7.115, 21.69], [3.746, 5.783, 19.903], [0.215, 1.829, 23.65], [0.235, 0.655, 20.025], [7.378, 5.093, 17.531], [0.003, 9.78, 18.48], [1.966, 1.867, 21.696], [9.12, 0.847, 18.01], [9.042, 2.064, 19.612], [1.964, 3.121, 23.279], [0.14, 5.832, 20.05], [8.578, 8.976, 18.933], [1.981, 1.882, 19.532], [5.466, 4.587, 21.886], [5.465, 7.112, 21.692], [5.393, 7.142, 19.48], [7.204, 6.132, 20.075], [9.269, 6.076, 17.883], [2.799, 3.174, 18.16], [7.216, 0.454, 22.177], [0.214, 5.706, 22.174], [0.927, 1.227, 15.546], [3.133, 4.677, 15.923], [7.214, 1.828, 23.646], [0.216, 0.456, 22.178], [5.49, 7.362, 14.578], [7.216, 5.703, 22.175], [8.968, 7.112, 21.692], [5.464, 8.369, 23.274], [1.965, 9.84, 21.887], [5.717, 8.144, 16.402], [-0.077, 2.107, 15.909], [8.869, 9.052, 15.804], [3.875, 6.651, 12.996], [0.361, 3.163, 16.728], [7.607, 0.413, 14.015], [1.801, 5.916, 14.292], [1.761, 9.669, 15.826], [7.682, 9.281, 16.45], [8.803, 8.651, 14.477], [3.93, 1.473, 15.714], [2.243, 1.808, 11.893], [8.561, 3.683, 18.527], [1.868, 0.625, 17.937], [2.286, 4.756, 14.772], [-0.39, 9.234, 16.424], [4.965, 6.4, 13.813], [1.22, 1.181, 12.578], [9.169, 2.03, 15.459], [4.669, 0.563, 16.38]]}, "run_times": ["melt and quench of 2 cells with the learned potential PET-MAD, 64 runs (164 atoms): 1,990 to 3,538 s each on 4 vCPUs (AMD EPYC, Intel Xeon).", "r²SCAN relaxation, 128 runs (164 atoms): 103 to 1,039 s each on 16 vCPUs (AMD EPYC, Intel Xeon).", "HSE06 single point, 4 runs (164 atoms): 439 to 869 s each on 16 vCPUs (AMD EPYC, Intel Xeon)."]}